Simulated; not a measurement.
{"formula": "Cs2Ba2(CO3)3", "space_group": "I2_13", "property": "electronic permittivity and Born charges", "method": {"name": "HSE06 perturbation theory, with the ions held, on the structure from r²SCAN", "program": "dft", "known_error": "In our tests of HSE06 on 19 crystals without moments, the electronic permittivity was typically 2% from the measured one, and at worst 35% too low."}, "notes": ["The indices and the reflectance, at normal incidence, hold well below the gap and above the vibrations, and the polarisability is by Clausius and Mossotti's relation.", "Tensors have x along a and y in the plane of a and b, and a Born tensor is that of the atom at its site's listed position, with a row for each direction of the field. An element's sites are numbered in the structure's order.", "The structure's stability wasn't tested in HSE06.", "The remaining notes are on the crystal's structure and ground state.", "The gap in r²SCAN is typically 20 to 30% too narrow, by our tests."], "structure": {"cell": {"a": 10.364}, "sites": [["Cs", "8a", 0.0594, 0.0594, 0.0594], ["Ba", "8a", 0.2902, 0.2902, 0.2902], ["C", "12b", 0.4103, 0, 0.25], ["O", "12b", 0.2851, 0, 0.25], ["O", "24c", 0.0283, 0.1065, 0.7672]], "relaxed_in": "r²SCAN", "starting_structure": "a calculated one from the Materials Project"}, "values": {"electronic_permittivity": 2.58, "refractive_index": 1.61, "principal_refractive_indices": [1.606, 1.606, 1.606], "birefringence": 0.0, "reflectance_below_the_gap": 0.054, "electronic_polarisability_Å3_per_formula_unit": 22.9, "electronic_permittivity_tensor": [[2.58, 0, 0], [0, 2.58, 0], [0, 0, 2.58]], "born_charges_e": [{"site": "Cs", "mean": 1.37, "tensor": [[1.37, 0.03, 0.05], [0.05, 1.37, 0.03], [0.03, 0.05, 1.37]]}, {"site": "Ba", "mean": 2.68, "tensor": [[2.68, -0.08, -0.09], [-0.09, 2.68, -0.08], [-0.08, -0.09, 2.68]]}, {"site": "C", "mean": 2.1, "tensor": [[2.81, 0, 0], [0, 3.19, -0.5], [0, -0.39, 0.31]]}, {"site": "O1", "mean": -1.58, "tensor": [[-2.44, 0, 0], [0, -1.43, 0.04], [0, -0.01, -0.87]]}, {"site": "O2", "mean": -1.61, "tensor": [[-1.64, 0.57, 0.06], [0.56, -2.27, -0.11], [0.08, -0.05, -0.92]]}]}, "ground_state": {"method": "r²SCAN", "program": "dft", "energy_above_hull_meV_per_atom": 0, "magnetic_order": "none"}, "run_times": {"this_property": ["HSE06 single point (32 atoms, 2×2×2 k-mesh): 17 s on 16 vCPUs (AMD EPYC).", "HSE06 DFPT permittivity and Born charges with their ground state (32 atoms, 2×2×2 k-mesh, further k-points of its own for the field's response): 42 s on 32 vCPUs (AMD EPYC).", "Together these used 27 vCPU-minutes."]}}